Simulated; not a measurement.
{"formula": "Cs2NaAlF6", "space_group": "R-3m", "property": "effective masses", "method": {"name": "r²SCAN without spin–orbit coupling or phonons, as the bare bands' conductivity masses, averaged over each edge's carriers at 300 K", "program": "The DFT code and BoltzTraP2 26.3.1", "known_error": "We have no test on bands as narrow as its holes', whose masses depend strongly on the functional, and whose real carriers often hop as small polarons, while in our tests the electrons' masses of 12 semiconductors were 8% off HSE06's."}, "notes": ["A carrier's mass is the harmonic mean over directions.", "The distance to the next band is the least at one k-point, among the states within 0.1 eV of the edge.", "A density-of-states mass gives the effective density of states at 300 K, and can lie under the conductivity mass where a band isn't parabolic.", "Values are capped at 50 mₑ. A heavier mass is only rough, and the interpolation's noise can make it far too light.", "Coordinates of k are in the reciprocal axes of the conventional cell.", "The remaining notes are on the crystal's structure and ground state.", "The gap of a halide in r²SCAN is typically 25 to 35% too narrow, by our tests."], "caution": "Some of these results are doubtful; see the notes after them.", "values": {"electron_mass_mₑ": 0.48, "electron_masses_by_direction_mₑ": {"in the ab plane": 0.49, "along c": 0.47}, "electron_density_of_states_mass_mₑ": 0.48, "effective_density_of_conduction_states_at_300_K_per_cm3": 8.2e+18, "conduction_bottom_at": "Γ", "distance_to_the_next_conduction_band_eV": 1.17, "hole_mass_mₑ": "over 50", "hole_masses_by_direction_mₑ": {"in the ab plane": 47, "along c": "over 50"}, "hole_density_of_states_mass_mₑ": 27, "effective_density_of_valence_states_at_300_K_per_cm3": 3.5e+21, "valence_top_at": "near k = (0, 0.27, 1.29)", "distance_to_the_next_valence_band_eV": 0.03}, "structure": {"cell": {"a": 6.168, "c": 29.746}, "sites": [["Cs", "6c", 0, 0, 0.128], ["Cs", "6c", 0, 0, 0.2808], ["Na", "6c", 0, 0, 0.402], ["Al", "3a", 0, 0, 0], ["Al", "3b", 0, 0, 0.5], ["F", "18h", 0.1368, 0.8632, 0.4635], ["F", "18h", 0.1411, 0.8589, 0.035]], "relaxed_in": "r²SCAN", "starting_structure": "a measured one from the Crystallography Open Database"}, "ground_state": {"method": "r²SCAN", "program": "dft", "energy_above_hull_meV_per_atom": 0, "magnetic_order": "none"}, "notes_on_the_results": {"notes": ["The valence band comes within 0.02 eV of its top at Γ too.", "Holes, whose edge lies at a point near k = (0, 0.27, 1.29): 46.6 mₑ in the ab plane and 71 along c, with a harmonic mean of 53. Their band comes within 0.02 eV of that edge at Γ, where the gap counts as direct. Their density-of-states mass, with all bands and valleys, is 27.1 mₑ. At the edge's own wavevector, the next band lies 0.09 eV lower. Among the states within 0.1 eV of the edge, that vertical distance falls to about 0.03 eV.", "HSE06 puts a band edge in another valley, so the masses may differ from these.", "The remaining notes are on the crystal's structure and ground state.", "Learned potentials relaxed some other structures of this formula and put them higher, and DFT didn't calculate them, so one may still be lower."]}, "run_times": {"this_property": ["r²SCAN single point with band energies, 2 runs (20 atoms, 32 k-points): 12 s (bands at 1 k-point) and 16 s (bands at 28 k-points) on 4 vCPUs (AMD EPYC).", "r²SCAN single point with band energies, 4 runs (20 atoms, 32 k-points): from 8 s (bands at 59 k-points) to 28 s (bands at 320 k-points) on 16 vCPUs (AMD EPYC), summing to 64 s.", "BoltzTraP2, band interpolation and Boltzmann transport (20 atoms, 12 bands, 124 irreducible k-points): 4 s on 4 vCPUs (AMD EPYC).", "Together these used 19 vCPU-minutes."]}}